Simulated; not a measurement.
{"formula": "La3Fe8B6", "space_group": "Fmmm", "property": "orbital make-up of the electronic states", "method": {"name": "r²SCAN, with Löwdin's projections of the states", "program": "our DFT code", "known_error": "In our tests on 61 crystals, our DFT code and VASP agreed within 0.05 eV on a centre and 1 point on a share nine times in ten, but another choice of orbitals often changes a share by 10 to 60% of itself, and typically moves a centre by 0.1 eV, or by 0.3 for an early metal's d and 0.7 for a metal's p."}, "notes": ["Our DFT code projects the states on free atoms' orbitals, made orthogonal by Löwdin's method, and our own script averages over energy, so counts and shares are approximate.", "A shell's centre is the mean energy of the middle 80% of its filled states, over all its element's atoms, and its marks are the means around their 10% and 90% points. Its count includes its share of the bonds, so a formally empty shell has one too.", "Energies are from the Fermi level, and states are counted down to −12 eV, or −17 for La 5d and B 2p. A shell may have gaps between its marks, so its centre is a mean and needn't be a level. Weight in a distant band can pull a mark far out, and the centre too.", "Densities of states are of both spins, and are converged to about 5%, except beside narrow peaks and in dips. Those at the Fermi level are averaged over about 0.1 eV, so beside a steep edge they take in its tail.", "The rest of the states lies in shells that aren't named, such as most elements' outer s, or in no orbital, as between the atoms. Most metals' empty p shells aren't projected on, so their neighbours' counts and shares take in part of that weight.", "The d shell of La is wide enough to take in part of the neighbours' states, so its weight in the filled states and at the Fermi level can be too high.", "The f shell of La is empty in the free atom, so its count is mixed in from other states, and its weight in the filled states and at the Fermi level depends much on the projection.", "The remaining notes are on the crystal's structure and ground state.", "r²SCAN puts the magnetic metals Cr, Fe and Co too low in energy beside many of their compounds, so one that has been made can seem unstable, most of all where that element is among its competing phases.", "r²SCAN can give a metal moments that are too large, or that the real one lacks, and can choose the wrong order."], "structure": {"cell": {"a": 5.316, "b": 9.671, "c": 16.902}, "sites": [["La", "4a", 0, 0, 0], ["La", "8i", 0, 0, 0.1866], ["Fe", "8f", 0.25, 0.25, 0.25], ["Fe", "8i", 0, 0, 0.4146], ["Fe", "16j", 0.25, 0.25, 0.086], ["B", "8h", 0, 0.335, 0], ["B", "16m", 0, 0.1666, 0.3279]], "relaxed_in": "r²SCAN", "starting_structure": "a guess, made by putting other elements into another crystal's structure, and relaxing or resizing it with learned potentials"}, "values": {"filled_shells": {"La 5d": {"electrons_per_atom": 2.3, "centre_eV": -3.06, "lower_mark_eV": -7.7, "upper_mark_eV": -0.7}, "La 4f": {"electrons_per_atom": 0.2, "centre_eV": -2.13, "lower_mark_eV": -5.1, "upper_mark_eV": -0.6}, "Fe 3d": {"electrons_per_atom": 6.7, "centre_eV": -2.74, "lower_mark_eV": -4.8, "upper_mark_eV": -0.9}, "B 2p": {"electrons_per_atom": 2.7, "centre_eV": -3.35, "lower_mark_eV": -6.1, "upper_mark_eV": -1.3}}, "states_at_the_fermi_level_per_eV_per_atom": 0.3, "mean_states_per_eV_per_atom_in_ranges_from_the_fermi_level": {"−1.5 to 0 eV": 0.7, "−0.3 to 0 eV": 0.24, "0 to 0.3 eV": 0.53, "0 to 1.5 eV": 0.75}, "shares_at_the_fermi_level_percent": {"Fe 3d": 59, "La 5d": 22, "B 2p": 10, "La 4f": 3, "the rest": 6}, "states_at_the_fermi_level_per_eV_per_atom_of_its_element": {"La 5d": 0.37, "La 4f": 0.045, "Fe 3d": 0.37, "B 2p": 0.088}}, "ground_state": {"method": "r²SCAN", "program": "our DFT code", "energy_above_hull_meV_per_atom": 121, "magnetic_order": "antiferromagnetic"}, "notes_on_the_results": {"notes": ["Within 1.5 eV of the Fermi level the density of states, per eV and atom and averaged over about 0.1 eV, is highest (1.15) at −1.10 eV. Within 1.5 eV of the Fermi level it is lowest (0.23) at −0.15 eV."]}, "run_times": {"this_property": ["Our DFT code, r²SCAN single point with density of states (34 atoms, 192 k-points, 784-point k-mesh for the density of states, spin-polarised): 14 min on 16 vCPUs (Intel Xeon)."]}}